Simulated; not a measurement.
{"formula": "Ag2InF5", "space_group": "Cmcm", "property": "dielectric response", "method": {"name": "r²SCAN perturbation theory, at 0 K", "program": "dft"}, "notes": ["The indices and the reflectance, at normal incidence, hold well below the gap and above the vibrations, and the polarisability is by Clausius and Mossotti's relation. A single permittivity is a mean over directions, and the single index and the reflectance follow from the mean electronic permittivity. The principal indices are listed lowest first, and the birefringence is their spread.", "Tensors have x along a and y in the plane of a and b, and a Born tensor is that of the atom at its site's listed position, with a row for each direction of the field. An element's sites are numbered in the structure's order.", "The listed frequencies are harmonic, at Γ and transverse, with each degenerate set given once, and a negative one is imaginary. Stability away from Γ wasn't calculated.", "The remaining notes are on the crystal's structure and ground state.", "r²SCAN puts Cu's and Ag's filled d levels too high, so such a compound's gap is typically 1 to 2 eV too narrow, and can close."], "caution": "The crystal's structure or ground state is in some doubt; see the notes after the results.", "structure": {"cell": {"a": 4.228, "b": 12.565, "c": 10.418}, "sites": [["Ag", "8f", 0, 0.1264, 0.1054], ["In", "4c", 0, 0.827, 0.25], ["F", "4c", 0, 0.3081, 0.25], ["F", "8f", 0, 0.058, 0.6122], ["F", "8f", 0, 0.2901, 0.6091]], "relaxed_in": "r²SCAN", "starting_structure": "a calculated one from the Alexandria database"}, "values": {"static_permittivity": null, "electronic_permittivity": 2.52, "ionic_permittivity": null, "refractive_index": 1.59, "principal_refractive_indices": [1.563, 1.59, 1.613], "birefringence": 0.05, "reflectance_below_the_gap": 0.052, "electronic_polarisability_Å3_per_formula_unit": 11.1, "static_permittivity_tensor": null, "electronic_permittivity_tensor": [[2.44, 0, 0], [0, 2.53, 0], [0, 0, 2.6]], "born_charges_e": [{"site": "Ag", "mean": 1.34, "tensor": [[1.35, 0, 0], [0, 1.51, 0.08], [0, 0.19, 1.14]]}, {"site": "In", "mean": 3.12, "tensor": [[3.18, 0, 0], [0, 3.18, 0], [0, 0, 3.0]]}, {"site": "F1", "mean": -1.19, "tensor": [[-1.92, 0, 0], [0, -0.95, 0], [0, 0, -0.7]]}, {"site": "F2", "mean": -1.14, "tensor": [[-0.6, 0, 0], [0, -1.5, -0.23], [0, -0.06, -1.34]]}, {"site": "F3", "mean": -1.16, "tensor": [[-1.38, 0, 0], [0, -1.14, 0.2], [0, 0.09, -0.95]]}], "infrared_active_frequencies_cm-1": [-10, 69, 80, 82, 119, 124, 126, 141, 172, 201, 241, 249, 296, 359, 442, 465, 475, 498], "permittivity_that_each_adds": null, "other_optical_frequencies_cm-1": [-21, 18, 28, 47, 48, 62, 66, 69, 77, 79, 113, 114, 129, 141, 152, 167, 199, 238, 247, 249, 254, 255, 372, 437, 475, 510, 521], "highest_polar_longitudinal_frequency_cm-1": 528}, "ground_state": {"method": "r²SCAN", "program": "dft", "energy_above_hull_meV_per_atom": 59, "magnetic_order": "none"}, "notes_on_the_results": {"notes": ["The static permittivity is too unsure to count as a result. A vibration at Γ is imaginary, at 21i cm⁻¹, so in r²SCAN the crystal would distort, unless zero-point motion or heat holds it. The ions' response holds only at a minimum. Moving the atoms along the vibration at 21i cm⁻¹ would lower the space group to C2/m. From the electrons and the real vibrations alone, the static permittivity would be 7.23 along a, 5.99 along b and 5.81 along c, with a mean of 6.34. That leaves out a polar vibration that came out imaginary or at zero, so a real crystal's value may be far higher for a field along that vibration's dipole.", "The lowest optical vibration's kinetic energy is 69% Ag and 31% F, and the highest one's 94% F.", "By site, the lowest vibration's kinetic energy is 69% Ag and 22% F3.", "The structure's symmetry forbids piezoelectricity.", "The remaining notes are on the crystal's structure and ground state.", "The crystal lies 59 meV per atom above another structure of this formula, one from Alexandria in space group Pnma."], "on_the_method": {"known_error": "In our tests against measurements, in r²SCAN, electronic permittivities under 5, in transition metals' compounds, were typically 10% off (4 crystals)."}}, "run_times": {"this_property": ["r²SCAN DFPT Γ-point phonons, permittivity and Born charges with their ground state (16 atoms, 81 k-points, further k-points of its own for the field's response): 48 s on 16 vCPUs (AMD EPYC)."]}}